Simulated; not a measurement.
{"material": "amorphous SiO₂/largely crystalline HfO₂ with an oxide layer of 50% Tb and 50% Ti", "family": "dipole layers between amorphous silica and largely crystalline hafnia", "design": {"dopant": "Tb", "codopant": "Ti", "share": 50}, "added_cations_1e14_per_cm2": {"Tb": 3.63, "Ti": 3.63}, "method": "Learned potentials made this structure. NEP89 quenched the two films, and PET-MAD relaxed them, and then, with every mass set to 25 u, melted the middle of the stack at 5000 K, held it at 3200 K for 4.5 ps, cooled it to 1400 K in 9 ps and then to 100 K, and relaxed it. r²SCAN in our DFT code at 500 eV (PAW, Γ point, dipole correction) then relaxed it for up to 12 steps, towards 0.12 eV/Å. Atoms tagged 0 stayed where the potentials put them, and those tagged 2 moved as one body. The undoped stacks' and crystalline oxides' values were calculated beforehand in our DFT code, with the same PAW files. A threshold shift is the vacuum step of a blank, which is the same stack with a layer of HfO₂, less this stack's. The learned potential is poor for open 4f shells, so it melted Y in place of Tb, and only the DFT relaxation tells the two apart. There Tb is trivalent, with its 4f electrons held in the core, so their levels are left out of the gap.", "check_against_measurements": "This method missed its check: for six elements, differences between mean shifts were 0.32 V off, where 0.25 was allowed and predicting no change gives 0.44. That supports a large change's direction, and not its size. The other quantities are unchecked. No measured shift was compared for Tb. Measured with Ti alone, in other stacks: about +0.25 V for 1 nm of its oxide (Maeng et al., Applied Physics Letters 96, 082905, 2010).", "limits": "There is no silicon channel, gate metal or fixed charge, and the layer was put at the interface by hand. The potentials have no explicit long-range electrostatics. PET-MAD's energies favour large dipoles more than r²SCAN's do, so it probably exaggerates differences between layers. The slab's free faces can set its gap. The melt's height is fixed by an assumed volume for each oxide, which the added thickness mostly repeats.", "note": "This is one small glass. Its step scatters from glass to glass by 0.6 to 1.2 V, depending on the layer, so only the mean of many is a prediction. A state's shares are as our DFT code divides it among the atoms, and another division would give other shares.", "caution": "Some of these results are doubtful; see the notes after them.", "zero_of_the_shifts": "The blank only adds HfO₂ to HfO₂, which should shift nothing, yet its vacuum step lies 0.26 ± 0.05 V from that of the stack with no layer, for an unknown cause. So the zero of these shifts is unsure by about that much, and those from the blank were mostly more negative than the measured ones. This layer's mean shift is negative from the blank and positive from the stack with no layer, so the calculation doesn't show which way it moves a threshold.", "threshold_shift_of_all_cells_V": {"mean": -0.234, "standard_error": 0.068, "cells": 128, "mean_from_the_stack_with_no_layer": 0.031}, "r2SCAN": {"vacuum_step_hafnia_less_silica_eV": -2.041, "slab_gap_eV": 3.515, "highest_filled_state_shares": {"O": 0.95, "Si": 0.03, "Hf": 0.0, "Ti": 0.0, "Tb": 0.01}, "lowest_empty_state_shares": {"O": 0.24, "Si": 0.0, "Hf": 0.06, "Ti": 0.7, "Tb": 0.01}, "threshold_shift_V": 0.896, "largest_force_left_eV_per_angstrom": 0.083, "dopants": {"Tb": {"effective_coordination_number": 5.46, "oxygen_bond_angstrom": 2.263, "share_of_its_oxygens_on_Si": 0.5, "share_of_its_oxygens_on_Hf": 0.55}, "Ti": {"effective_coordination_number": 3.92, "oxygen_bond_angstrom": 1.836, "share_of_its_oxygens_on_Si": 0.31, "share_of_its_oxygens_on_Hf": 0.62}}, "Si_O_Si_bridges": 39, "oxygens_on_one_Si": 18, "O_O_bonds": 0}, "structure_from_the_learned_potentials": {"cell_angstrom": [10.5, 10.5, 29.0], "elements": "O O O O O O O O O Si O O Si Si O Si Si Si O O O O O O O Si O O O O O Si O O O O O O O O O O Si Si Si O Si O O O Si O O O Si Si O O Si Si Si O Si O Si Si O O Si O Si Si O Hf O O Hf Hf Hf O O Hf Hf O O O O Hf O O O O Hf Hf Hf Hf Hf O O O O Hf Hf O O O Hf O Hf O O O Hf Hf O O Hf O O Hf O Hf O O O Hf Hf O O O O O O Hf O O O O O O O O O O O Ti O Ti O O O Tb Tb O Tb O O O Tb Ti O O O O Ti O", "tags": "0110111011010100010100100010011100100001110011011111110100010000010011112111221212211112112211111122211222221222112122222212122111112212221211111111111111111111111111", "positions_angstrom": [[2.528, 2.356, 7.713], [2.64, 4.905, 12.844], [9.122, 9.987, 10.951], [9.384, 2.866, 5.44], [0.384, 4.248, 13.739], [8.874, 3.389, 12.244], [3.405, 0.716, 16.548], [5.701, 1.542, 8.098], [4.202, 2.16, 10.155], [1.496, 8.227, 9.662], [9.777, 0.232, 5.709], [0.349, 5.98, 11.732], [1.121, 2.605, 8.487], [8.529, 9.765, 12.522], [4.651, 5.591, 5.17], [5.046, 5.304, 8.324], [5.757, 1.38, 6.485], [9.966, 9.505, 9.674], [10.267, 6.33, 7.525], [8.95, 0.399, 13.536], [6.161, 8.542, 7.827], [0.676, 4.146, 8.33], [6.111, 7.617, 13.9], [8.3, 8.687, 6.158], [2.06, 7.514, 8.311], [2.782, 2.344, 6.094], [3.008, 0.108, 11.112], [6.246, 7.569, 5.384], [6.214, 5.723, 7.292], [10.366, 7.869, 9.927], [1.077, 9.822, 9.532], [1.153, 5.513, 13.002], [2.756, 3.814, 5.406], [6.211, 10.37, 6.011], [6.925, 2.32, 10.338], [10.495, 1.789, 7.645], [9.468, 9.701, 8.164], [2.093, 6.323, 6.001], [4.251, 1.66, 5.872], [4.894, 9.108, 9.952], [1.504, 2.142, 10.007], [7.271, 7.714, 10.112], [6.706, 8.83, 6.33], [8.045, 3.649, 6.026], [3.745, 9.172, 11.078], [2.797, 2.364, 12.322], [3.29, 5.213, 5.989], [9.122, 8.286, 13.035], [2.858, 2.873, 14.896], [4.944, 6.609, 9.271], [3.225, 3.484, 13.389], [5.608, 4.039, 9.122], [6.907, 9.653, 12.441], [3.629, 5.481, 20.098], [1.117, 7.121, 7.039], [9.282, 4.054, 13.705], [1.428, 1.684, 5.445], [7.371, 4.934, 5.198], [9.78, 4.975, 8.292], [2.844, 1.684, 10.863], [6.162, 5.963, 5.687], [6.855, 2.518, 6.05], [9.676, 9.382, 6.593], [8.59, 4.231, 7.466], [10.389, 1.69, 6.013], [5.904, 7.968, 9.33], [3.717, 4.89, 7.519], [0.492, 8.458, 6.348], [5.683, 9.061, 13.361], [9.075, 4.992, 9.762], [5.589, 2.446, 9.423], [3.469, 4.106, 19.172], [3.529, 9.127, 23.83], [5.402, 1.407, 19.69], [1.356, 8.794, 18.945], [2.916, 8.462, 16.734], [1.78, 2.726, 23.4], [1.78, 7.975, 23.397], [9.708, 7.225, 14.81], [7.031, 6.686, 23.766], [6.933, 2.531, 19.177], [3.529, 5.311, 22.299], [5.28, 7.974, 23.398], [1.885, 3.784, 19.078], [3.469, 5.615, 15.595], [3.864, 2.766, 19.963], [8.697, 5.376, 18.082], [0.033, 0.062, 22.299], [1.552, 0.712, 18.076], [6.988, 8.06, 20.034], [0.027, 3.877, 23.823], [5.278, 9.442, 22.01], [0.243, 4.664, 17.933], [4.55, 3.925, 15.862], [5.474, 6.862, 19.729], [2.037, 6.819, 16.047], [8.631, 6.72, 19.701], [8.931, 0.48, 17.959], [0.03, 6.687, 23.766], [3.531, 1.437, 23.772], [1.78, 4.191, 22.008], [3.207, 9.789, 18.193], [1.529, 1.813, 19.777], [8.782, 9.446, 22.006], [1.782, 1.464, 21.818], [8.783, 6.716, 21.812], [8.78, 2.724, 23.393], [0.031, 9.129, 23.824], [8.693, 1.651, 19.644], [7.027, 3.875, 23.819], [5.276, 1.462, 21.812], [7.031, 1.436, 23.763], [0.02, 9.672, 17.66], [1.961, 7.082, 19.688], [5.28, 6.714, 21.814], [7.021, 10.29, 16.239], [5.278, 2.725, 23.393], [8.779, 4.194, 22.005], [8.785, 1.466, 21.81], [0.029, 5.31, 22.298], [1.782, 6.713, 21.814], [7.03, 0.059, 22.297], [0.006, 0.51, 20.225], [3.53, 3.878, 23.826], [1.84, 6.075, 17.998], [7.029, 5.311, 22.298], [3.53, 0.06, 22.303], [0.918, 3.144, 16.796], [9.19, 8.316, 18.548], [5.157, 10.195, 14.399], [3.797, 8.024, 19.427], [3.354, 0.312, 20.092], [1.783, 9.439, 22.006], [8.781, 7.977, 23.394], [7.065, 0.22, 20.189], [3.53, 6.686, 23.77], [0.03, 1.436, 23.77], [5.277, 4.192, 22.003], [5.208, 10.478, 18.164], [7.03, 9.127, 23.823], [0.119, 8.49, 16.062], [0.104, 5.818, 16.204], [8.642, 5.607, 13.705], [6.326, 4.944, 15.733], [4.788, 3.887, 13.679], [1.722, 1.681, 16.187], [0.07, 5.939, 20.0], [5.301, 0.488, 16.02], [6.986, 5.506, 20.206], [2.58, 8.052, 10.806], [5.701, 2.197, 15.902], [8.631, 1.166, 15.462], [8.849, 6.752, 11.297], [0.307, 0.635, 15.874], [6.271, 5.589, 13.578], [4.329, 4.194, 17.842], [10.147, 2.953, 19.272], [7.033, 5.167, 11.527], [7.242, 9.39, 18.232], [7.341, 5.955, 16.871], [6.21, 6.979, 17.831], [8.702, 3.217, 14.918], [8.066, 7.233, 15.932], [4.354, 8.769, 12.481], [7.9, 3.819, 10.81], [1.183, 6.79, 14.081]]}, "structure_after_r2SCAN": {"cell_angstrom": [10.5, 10.5, 29.0], "elements": "O O O O O O O O O Si O O Si Si O Si Si Si O O O O O O O Si O O O O O Si O O O O O O O O O O Si Si Si O Si O O O Si O O O Si Si O O Si Si Si O Si O Si Si O O Si O Si Si O Hf O O Hf Hf Hf O O Hf Hf O O O O Hf O O O O Hf Hf Hf Hf Hf O O O O Hf Hf O O O Hf O Hf O O O Hf Hf O O Hf O O Hf O Hf O O O Hf Hf O O O O O O Hf O O O O O O O O O O O Ti O Ti O O O Tb Tb O Tb O O O Tb Ti O O O O Ti O", "tags": "0110111011010100010100100010011100100001110011011111110100010000010011112111221212211112112211111122211222221222112122222212122111112212221211111111111111111111111111", "positions_angstrom": [[2.528, 2.356, 7.713], [2.732, 4.977, 12.784], [9.195, 10.072, 10.918], [9.384, 2.866, 5.44], [0.461, 4.356, 13.701], [8.934, 3.478, 12.229], [3.518, 0.848, 16.493], [5.701, 1.542, 8.098], [4.221, 2.182, 10.143], [1.532, 8.246, 9.659], [9.777, 0.232, 5.709], [0.453, 6.05, 11.673], [1.121, 2.605, 8.487], [8.607, 9.862, 12.482], [4.651, 5.591, 5.17], [5.046, 5.304, 8.324], [5.757, 1.38, 6.485], [10.019, 9.543, 9.649], [10.267, 6.33, 7.525], [9.032, 0.509, 13.485], [6.161, 8.542, 7.827], [0.676, 4.146, 8.33], [6.181, 7.801, 13.96], [8.3, 8.687, 6.158], [2.06, 7.514, 8.311], [2.782, 2.344, 6.094], [3.021, 0.144, 11.125], [6.246, 7.569, 5.384], [6.214, 5.723, 7.292], [10.396, 7.915, 9.923], [1.129, 9.842, 9.477], [1.25, 5.598, 12.946], [2.756, 3.814, 5.406], [6.211, 10.37, 6.011], [6.947, 2.341, 10.339], [10.495, 1.789, 7.645], [9.468, 9.701, 8.164], [2.093, 6.323, 6.001], [4.251, 1.66, 5.872], [4.893, 9.127, 9.934], [1.512, 2.157, 10.013], [7.257, 7.738, 10.134], [6.706, 8.83, 6.33], [8.045, 3.649, 6.026], [3.768, 9.217, 11.077], [2.863, 2.425, 12.31], [3.29, 5.213, 5.989], [9.208, 8.392, 12.995], [2.975, 3.003, 14.861], [4.948, 6.611, 9.276], [3.329, 3.568, 13.335], [5.624, 4.044, 9.117], [6.983, 9.757, 12.393], [3.746, 5.628, 20.038], [1.117, 7.121, 7.039], [9.355, 4.181, 13.663], [1.428, 1.684, 5.445], [7.371, 4.934, 5.198], [9.78, 4.975, 8.292], [2.865, 1.717, 10.856], [6.162, 5.963, 5.687], [6.855, 2.518, 6.05], [9.676, 9.382, 6.593], [8.59, 4.231, 7.466], [10.389, 1.69, 6.013], [5.902, 7.978, 9.328], [3.717, 4.89, 7.519], [0.492, 8.458, 6.348], [5.755, 9.206, 13.326], [9.089, 5.02, 9.762], [5.61, 2.454, 9.417], [3.575, 4.251, 19.122], [3.65, 9.307, 23.77], [5.534, 1.563, 19.618], [1.476, 8.932, 18.896], [3.044, 8.592, 16.692], [1.901, 2.907, 23.34], [1.902, 8.156, 23.337], [9.84, 7.355, 14.749], [7.153, 6.866, 23.706], [7.058, 2.674, 19.092], [3.65, 5.492, 22.239], [5.401, 8.155, 23.338], [1.992, 3.926, 19.052], [3.616, 5.757, 15.514], [4.005, 2.921, 19.909], [8.823, 5.522, 18.026], [0.155, 0.242, 22.239], [1.665, 0.832, 18.009], [7.11, 8.21, 20.0], [0.149, 4.057, 23.763], [5.4, 9.622, 21.95], [0.367, 4.803, 17.87], [4.666, 4.043, 15.809], [5.608, 7.019, 19.674], [2.183, 6.945, 15.977], [8.755, 6.86, 19.634], [9.041, 0.597, 17.89], [0.152, 6.868, 23.706], [3.652, 1.617, 23.712], [1.902, 4.371, 21.948], [3.333, 9.92, 18.139], [1.656, 1.937, 19.704], [8.904, 9.626, 21.946], [1.903, 1.644, 21.758], [8.904, 6.897, 21.752], [8.901, 2.905, 23.332], [0.152, 9.309, 23.764], [8.813, 1.786, 19.571], [7.148, 4.056, 23.759], [5.398, 1.643, 21.752], [7.152, 1.616, 23.703], [0.14, 9.787, 17.602], [2.09, 7.223, 19.616], [5.401, 6.894, 21.754], [7.103, 10.4, 16.148], [5.4, 2.906, 23.333], [8.901, 4.374, 21.945], [8.907, 1.646, 21.75], [0.151, 5.491, 22.238], [1.904, 6.893, 21.754], [7.152, 0.239, 22.237], [0.123, 0.66, 20.162], [3.651, 4.058, 23.765], [1.97, 6.212, 17.93], [7.15, 5.491, 22.237], [3.651, 0.24, 22.243], [1.055, 3.273, 16.748], [9.318, 8.443, 18.482], [5.235, 10.413, 14.29], [3.926, 8.172, 19.365], [3.458, 0.47, 20.031], [1.904, 9.62, 21.946], [8.903, 8.158, 23.334], [7.184, 0.376, 20.126], [3.651, 6.866, 23.709], [0.152, 1.616, 23.709], [5.399, 4.372, 21.943], [5.321, 10.64, 18.102], [7.152, 9.307, 23.763], [0.251, 8.618, 15.996], [0.229, 5.948, 16.152], [8.729, 5.74, 13.629], [6.42, 5.085, 15.678], [4.89, 3.982, 13.623], [1.835, 1.8, 16.126], [0.195, 6.094, 19.947], [5.406, 0.638, 15.939], [7.105, 5.657, 20.145], [2.601, 8.093, 10.823], [5.845, 2.34, 15.873], [8.721, 1.303, 15.415], [8.9, 6.789, 11.286], [0.415, 0.768, 15.822], [6.309, 5.755, 13.535], [4.407, 4.333, 17.774], [10.249, 3.085, 19.182], [7.061, 5.208, 11.511], [7.347, 9.514, 18.154], [7.462, 6.084, 16.811], [6.369, 7.144, 17.783], [8.777, 3.381, 14.907], [8.206, 7.349, 15.878], [4.419, 8.846, 12.476], [7.911, 3.85, 10.803], [1.302, 6.878, 14.022]]}, "notes_on_the_results": {"known_limit": "Where our DFT code holds a lanthanide's 4f shell in the core, it uses pslibrary's PAW files with an added f projector. That projector was set by agreement with VASP, so a repeat in VASP isn't wholly independent. "}, "run_times": ["melt and quench of 2 cells with the learned potential PET-MAD, 64 runs (166 atoms): 2,041 to 7,983 s each on 4 vCPUs (AMD EPYC, Intel Xeon).", "r²SCAN relaxation in our DFT code, 128 runs (166 atoms): 125 to 1,268 s each on 16 vCPUs (AMD EPYC, Intel Xeon).", "HSE06 single point in our DFT code, 4 runs (166 atoms): 578 to 921 s each on 16 vCPUs (AMD EPYC, Intel Xeon)."]}